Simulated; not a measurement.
{"formula": "Sr2Cu2S3", "space_group": "C2/m", "property": "Seebeck coefficient against doping and temperature", "of": {"carriers": "electrons"}, "method": {"name": "Boltzmann equation at a constant relaxation time, on HSE06's bands with spin–orbit coupling, as our own script fitted them to its levels and r²SCAN's", "program": "The DFT code and BoltzTraP2 26.3.1", "known_error": "In our only tests with gaps over 1 eV in r²SCAN, on three oxides and TiCoSb, whose gaps reach 2.2 eV, it fell short of all 14 measured coefficients, typically by a third."}, "notes": ["Each mass is that of one parabolic band with as many electrons and the same conductivity or Seebeck coefficient.", "The values without an axis are for grains of all orientations side by side. In so low a symmetry the axes are the conductivity's principal ones, which are found anew at each doping and temperature.", "While one sign of carrier conducts, the coefficient depends on how the relaxation time changes with energy, and not on its length. The second set of values has scattering in proportion to the density of states, which in doped crystals missed measurements by more, nearly always falling short, and sometimes had the wrong sign.", "The highest power factor is sought among the dopings of 10¹⁷ to 10²¹ per cm³ that give the coefficient the carriers' own sign, and leave the Fermi level within 0.5 eV of the gap.", "Doping only moves the Fermi level in the static crystal's bands, which is crude at 10²¹ per cm³. Phonon drag and polarons are left out, and whether the crystal can be so doped or so heated isn't calculated.", "The remaining notes are on the crystal's structure and ground state.", "r²SCAN puts Cu's and Ag's filled d levels too high, so such a compound's gap is typically 0.6 to 1.1 eV too narrow, and can close."], "values": {"net_doping_per_cm3": [1e+18, 1e+19, 1e+20, 1e+21], "seebeck_coefficient_microvolt_per_K": {"300 K": [-469, -275, -112, -22], "600 K": [-565, -368, -183, -47], "900 K": [-617, -419, -227, -71]}, "seebeck_coefficient_with_scattering_by_density_of_states_microvolt_per_K": {"300 K": [-417, -224, -68, -12], "600 K": [-511, -315, -139, -25], "900 K": [-570, -373, -187, -39]}, "seebeck_coefficient_by_axis_microvolt_per_K": {"best conducting": {"300 K": [-471, -276, -113, -23], "600 K": [-568, -371, -185, -47], "900 K": [-620, -422, -230, -70]}, "second": {"300 K": [-469, -274, -111, -20], "600 K": [-564, -367, -182, -43], "900 K": [-615, -417, -225, -64]}, "third": {"300 K": [-466, -272, -107, -24], "600 K": [-559, -362, -177, -56], "900 K": [-613, -415, -224, -88]}}, "conductivity_over_relaxation_time_1e18_per_ohm_m_s": {"300 K": [0.06, 0.6, 5.7, 47], "600 K": [0.057, 0.56, 5.5, 47], "900 K": [0.054, 0.54, 5.3, 46]}, "conductivity_over_relaxation_time_by_axis_1e18_per_ohm_m_s": {"best conducting": {"300 K": [0.093, 0.93, 8.9, 78], "600 K": [0.089, 0.88, 8.6, 77], "900 K": [0.085, 0.85, 8.4, 76]}, "second": {"300 K": [0.059, 0.59, 5.6, 44], "600 K": [0.055, 0.55, 5.3, 43], "900 K": [0.052, 0.52, 5.1, 42]}, "third": {"300 K": [0.029, 0.29, 2.7, 20], "600 K": [0.026, 0.26, 2.5, 20], "900 K": [0.024, 0.24, 2.3, 21]}}, "undoped_seebeck_coefficient_microvolt_per_K": {"900 K": -465}, "undoped_seebeck_coefficient_with_scattering_by_density_of_states_microvolt_per_K": {"900 K": -835}, "undoped_seebeck_coefficient_by_axis_microvolt_per_K": {"best conducting": {"900 K": -64}, "second": {"900 K": -1060}, "third": {"900 K": -109}}, "undoped_conductivity_over_relaxation_time_1e18_per_ohm_m_s": {"900 K": 9.5e-05}, "undoped_conductivity_over_relaxation_time_by_axis_1e18_per_ohm_m_s": {"best conducting": {"900 K": 0.00012}, "second": {"900 K": 0.00011}, "third": {"900 K": 5.6e-05}}, "undoped_carriers_of_each_sign_per_cm3": {"900 K": 1300000000000000.0}, "fermi_level_above_the_conduction_band_bottom_eV": {"300 K": [-0.08, -0.01, 0.08, 0.4], "600 K": [-0.21, -0.09, 0.06, 0.39], "900 K": [-0.36, -0.18, 0.01, 0.38]}, "conductivity_mass_in_electron_masses": {"300 K": [0.47, 0.47, 0.49, 0.6], "600 K": [0.5, 0.5, 0.51, 0.6], "900 K": [0.52, 0.52, 0.54, 0.61]}, "seebeck_mass_in_electron_masses": {"300 K": [0.83, 0.83, 0.89, 0.73], "600 K": [0.87, 0.87, 0.89, 0.79], "900 K": [0.87, 0.87, 0.87, 0.81]}, "highest_power_factor_over_relaxation_time_1e10_W_per_m_K2_s": {"300 K": 7.1, "600 K": 19, "900 K": 31}, "doping_at_that_power_factor_per_cm3": {"300 K": 9e+19, "600 K": 2e+20, "900 K": 3e+20}, "seebeck_coefficient_at_that_power_factor_microvolt_per_K": {"300 K": -118, "600 K": -142, "900 K": -154}, "gap_of_these_bands_eV": 1.84}, "structure": {"cell": {"a": 13.394, "b": 4.05, "c": 6.019, "beta": 105.86}, "sites": [["Sr", "4i", 0.3439, 0, 0.7997], ["Cu", "4i", 0.0948, 0, 0.7292], ["S", "2a", 0, 0, 0], ["S", "4i", 0.3328, 0, 0.3038]], "relaxed_in": "r²SCAN", "starting_structure": "a calculated one from the Alexandria database"}, "ground_state": {"method": "r²SCAN", "program": "dft", "energy_above_hull_meV_per_atom": 64, "magnetic_order": "none"}, "notes_on_the_results": {"notes": ["The bands are r²SCAN's, corrected by a fit to HSE06's own levels at 52 k-points. Near the edges the fit misses a point that is left out of it by about 5 meV, on average.", "The bands have a gap of 1.84 eV, against a gap of 1.02 eV in r²SCAN with spin–orbit coupling.", "Within 0.3 eV of their bottom, the conduction bands have minima at a point near k = (0.99, 0.41, 0) (2 valleys). Here k is in the reciprocal axes of the conventional cell. Valleys with a barrier of under 15 meV between them count as one. Where two bands cross, the interpolation can make the crossing look like a valley.", "The sums count the calculated bands' states within 1.2 eV of the band edges, with BoltzTraP2's limit on the Fermi function's argument (fd._FD_XMAX) set to 60. For the second set, our script finds the mean squared velocity at each energy in bins of 0.005 meV, on up to eight randomly shifted k-meshes.", "BoltzTraP2 interpolated the bands from 516 k-points that symmetry leaves distinct, and misses further points near the edges by about 1 meV. As a check, the sums were repeated with those further points in the interpolation, with other random shifts. That changes the given tables of Seebeck coefficients and conductivities by 1% or less, with a coefficient's size taken as at least 86 μV/K and at most 500.", "The undoped values hang on the gap, and the coefficient above all on the assumption that electrons and holes have the same relaxation time. At 900 K they hold only for a perfect crystal, since a real one's defects can outnumber so few carriers. At 300 and 600 K so few carriers cross the gap that they aren't given."]}, "run_times": {"this_property": ["r²SCAN+SOC single point with band energies, 8 runs (7 atoms, 72 k-points): from 9 s (bands at 13 k-points) to 33 s (bands at 107 k-points) on 16 vCPUs, summing to 2.4 min.", "Gaussian-process model of a hybrid's correction to the bands, 3 runs: 1 s each on 4 vCPUs (AMD EPYC), summing to 3 s.", "HSE06+SOC single point with band energies, 2 runs (7 atoms, 36 k-points, light settings): 99 s (bands at 22 k-points) and 2.1 min (bands at 17 k-points) on 16 vCPUs (Intel Xeon).", "BoltzTraP2, band interpolation and Boltzmann transport, 2 runs (7 atoms, 6 bands): 16 s (556 irreducible k-points) and 19 s (516 irreducible k-points) on 4 vCPUs (AMD EPYC).", "BoltzTraP2, band interpolation and search for valleys (7 atoms, 6 bands, 516 irreducible k-points): 5 s on 4 vCPUs (AMD EPYC).", "Together these used 1.7 vCPU-hours."]}}